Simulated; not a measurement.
{"material": "Hf on diamond(111)", "family": "contacts to diamond", "design": {"semiconductor": "diamond", "face": "(111)", "contact": "Hf", "termination": null}, "name": "Hf on diamond(111)", "semiconductor": "diamond", "semiconductor_face": "(111)", "contact": "Hf", "contact_structure": "hcp", "contact_space_group": "P6_3/mmc", "spin": "none, so any magnetic order is left out", "terminating_element": null, "segregated_element": null, "method": "Periodic cells of alternating semiconductor and contact, each with two interfaces and its own orientation of the contact, which takes the strain. The learned potential PET-MAD chose each cell's endings and arrangement. Our DFT code then relaxed all but the semiconductor's middle in r²SCAN (PAW, 480 eV). A barrier joins r²SCAN's Fermi level to the bulk's HSE06 band edges through the electrostatic potential in that middle, with spin–orbit coupling in the valence edge. It and the interface energy are means of the cell's two interfaces. The interface energy is against the bulk semiconductor and the strained contact, whose strain energy is the learned potential's, at the chemical potentials given, and against the pure element for any added atoms. A relaxation has settled once its forces are under 0.12 eV/Å and the next step promises under 0.03 eV, or once they are under 0.35 eV/Å and two steps have gained under 0.03 eV.", "check_against_measurements": {"summary": "This method failed its comparison with measurements on such contacts. Against published hole barriers of 38 contacts on bare or terminated diamond, it was 0.62 eV off (root mean square), and 0.31 eV too high on average. The difference between two contacts or terminations was 0.66 eV off, which ties with the 0.67 eV of predicting none. Compounds and interface energies are unchecked. That comparison came before terminated faces were made to keep their order, and a rerun of most of those cases was no better. The calculated gap is 5.30 eV, against a measured 5.47 (as quoted by Baumann and Nemanich, Journal of Applied Physics 83, 2072, 1998). So these values are this method's, and aren't known to be a real contact's.", "properties": {}}, "notes": ["with one cell, the barrier is that of the arrangement found, and another search could give a different one", "every interface is clean and at 0 K; the search lets the outer 3 to 4 Å of each crystal mix, which for a reactive metal can take up most or all of the contact, as that may be only 11 Å thick", "the search is short and can miss the lowest arrangement, and the barriers have no image lowering or band bending", "the k-mesh is shifted to leave out the zone's centre, so states at a band's very edge aren't sampled; a negative barrier means that the Fermi level lies in the band, and its size is rough", "VASP supplied the band edges' small steps from the k-mesh to the true extrema, and the spin–orbit shift"], "electron_barrier_eV": 3.98, "hole_barrier_eV": 1.32, "hse06_band_gap_eV": 5.3, "interface_energy_J_per_m2": 1.69, "values_are": "means over the cells", "cells_without_a_result": 0, "barrier_standard_error_eV": 0.14, "barrier_standard_error_is": "from the 0.14 eV by which such a contact's cells usually scatter", "chemical_potentials_against_the_elements_eV": {"C": 0.0, "Hf": 0.0}, "cells": [{"contact_face": "(0001)", "contact_strains_percent": [4.1, 4.1], "area_angstrom2": 38.4, "formula": "C140Hf24", "electron_barrier_eV": 3.98, "hole_barrier_eV": 1.32, "interface_energy_J_per_m2": 1.69, "k_mesh": [6, 6, 1], "largest_force_eV_per_angstrom": 0.307, "relaxation_settled": true, "thickest_mixed_layer_angstrom": 0.0, "contact_atoms": 24, "contact_atoms_over_3.6_angstrom_from_the_semiconductors": 16, "structure_from_the_learned_potential": {"lattice_angstrom": [[-1.259, 6.541, 0.0], [-5.035, -4.361, 0.0], [0.654, 1.826, 35.335]], "species": ["Hf", "Hf", "Hf", "Hf", "Hf", "Hf", "Hf", "Hf", "C", "C", "C", "C", "C", "C", "C", "C", "C", "C", "C", "C", "C", "C", "C", "C", "C", "C", "C", "C", "C", "C", "C", "C", "C", "C", "C", "C", "C", "C", "C", "C", "C", "C", "C", "C", "C", "C", "C", "C", "C", "C", "C", "C", "C", "C", "C", "C", "C", "C", "C", "C", "C", "C", "C", "C", "C", "C", "C", "C", "C", "C", "C", "C", "C", "C", "C", "C", "C", "C", "C", "C", "C", "C", "C", "C", "C", "C", "C", "C", "C", "C", "C", "C", "C", "C", "C", "C", "C", "C", "C", "C", "C", "C", "C", "C", "C", "C", "C", "C", "C", "C", "C", "C", "C", "C", "C", "C", "C", "C", "C", "C", "C", "C", "C", "C", "C", "C", "C", "C", "C", "C", "C", "C", "C", "C", "C", "C", "C", "C", "C", "C", "C", "C", "C", "C", "C", "C", "C", "C", "Hf", "Hf", "Hf", "Hf", "Hf", "Hf", "Hf", "Hf", "Hf", "Hf", "Hf", "Hf", "Hf", "Hf", "Hf", "Hf"], "cartesian_positions_angstrom": [[-2.538, 1.45, -12.879], [-4.96, -0.676, -12.861], [-5.779, 2.601, -12.859], [-3.163, 4.613, -12.857], [-4.545, 1.351, -10.427], [-1.438, -0.233, -10.427], [-1.613, 3.244, -10.426], [-3.787, -2.177, -10.382], [-1.271, 5.094, -8.54], [-5.031, 2.903, -8.5], [-5.059, -1.454, -8.499], [-2.524, -1.435, -8.501], [-1.269, 0.758, -8.443], [-2.543, 2.902, -8.437], [-3.769, 0.722, -8.441], [-5.038, 1.456, -8.003], [-1.271, -0.712, -8.003], [-1.273, 3.637, -8.0], [-3.787, -0.72, -7.985], [-5.043, -2.906, -7.986], [-3.782, 3.64, -7.983], [-2.529, 1.458, -7.947], [-5.043, 1.454, -6.422], [-1.266, 3.646, -6.418], [-1.262, -0.721, -6.42], [-3.781, -0.733, -6.414], [-5.03, -2.903, -6.415], [-3.791, 3.644, -6.413], [-2.521, 1.463, -6.402], [-0.002, 0.005, -5.912], [-3.786, 2.185, -5.912], [-5.038, 0.001, -5.913], [-1.258, 2.188, -5.907], [-2.53, 4.367, -5.916], [-2.525, 0.007, -5.908], [-3.783, -2.177, -5.896], [-3.783, 2.186, -4.37], [-1.261, 6.542, -4.364], [-1.258, 2.186, -4.363], [-3.777, -2.175, -4.358], [-5.041, 0.003, -4.364], [-2.52, 0.006, -4.365], [-2.524, 4.363, -4.368], [-5.036, -1.451, -3.85], [-1.266, 5.088, -3.853], [-3.782, 0.732, -3.855], [-5.039, 2.913, -3.85], [-1.261, 0.73, -3.852], [-2.521, 2.91, -3.854], [-2.52, -1.446, -3.853], [-5.036, -1.454, -2.313], [-1.259, 5.088, -2.313], [-3.777, 0.727, -2.313], [-5.036, 2.907, -2.313], [-1.259, 0.727, -2.313], [-2.518, 2.907, -2.313], [-2.518, -1.454, -2.313], [-3.777, -0.727, -1.799], [-5.036, 1.454, -1.799], [-2.518, 1.454, -1.799], [-3.777, 3.634, -1.799], [-5.036, -2.907, -1.799], [-1.259, 3.634, -1.799], [-1.259, -0.727, -1.799], [-3.777, -0.727, -0.257], [-5.036, 1.454, -0.257], [-2.518, 1.454, -0.257], [-3.777, 3.634, -0.257], [-5.036, -2.907, -0.257], [-1.259, 3.634, -0.257], [-1.259, -0.727, -0.257], [-2.518, 0.0, 0.257], [-3.777, 2.18, 0.257], [-1.259, 2.18, 0.257], [-2.518, 4.361, 0.257], [-3.777, -2.18, 0.257], [-5.036, 0.0, 0.257], [-1.259, 6.541, 0.257], [-2.518, 0.0, 1.799], [-3.777, 2.18, 1.799], [-1.259, 2.18, 1.799], [-2.518, 4.361, 1.799], [-3.777, -2.18, 1.799], [-5.036, 0.0, 1.799], [-1.259, 6.541, 1.799], [-1.259, 0.727, 2.313], [-2.518, 2.907, 2.313], [-5.036, -1.454, 2.313], [-1.259, 5.088, 2.313], [-2.518, -1.454, 2.313], [-3.777, 0.727, 2.313], [-5.036, 2.907, 2.313], [-1.262, 0.73, 3.853], [-2.52, 2.905, 3.854], [-5.035, -1.454, 3.852], [-1.26, 5.092, 3.854], [-2.522, -1.452, 3.851], [-3.782, 0.726, 3.85], [-5.037, 2.909, 3.852], [-2.524, 1.451, 4.364], [-3.778, -0.724, 4.369], [-1.264, -0.725, 4.364], [-5.037, -2.907, 4.366], [-3.778, 3.635, 4.363], [-5.036, 1.457, 4.368], [-1.259, 3.636, 4.362], [-2.516, 1.451, 5.904], [-3.777, -0.724, 5.909], [-1.257, -0.726, 5.903], [-5.033, 1.456, 5.909], [-1.258, 3.63, 5.904], [-3.774, 3.635, 5.902], [-5.033, -2.906, 5.905], [-0.002, 0.002, 6.418], [-5.038, 0.001, 6.42], [-3.772, 2.181, 6.419], [-2.514, -0.002, 6.42], [-2.515, 4.36, 6.414], [-3.774, -2.179, 6.416], [-1.26, 2.178, 6.418], [-5.03, -4.354, 7.962], [-5.033, -0.006, 7.963], [-3.772, -2.183, 7.956], [-2.516, 4.359, 7.958], [-3.768, 2.176, 7.966], [-2.518, -0.001, 7.967], [-1.257, 2.176, 7.965], [-1.255, 5.089, 8.457], [-2.521, -1.455, 8.47], [-5.02, 2.912, 8.469], [-5.028, -1.464, 8.471], [-1.261, 0.726, 8.476], [-2.514, 2.904, 8.478], [-3.774, 0.725, 8.477], [-1.256, 5.09, 9.999], [-2.518, -1.447, 10.038], [-5.028, 2.903, 10.039], [-5.039, -1.456, 10.041], [-2.511, 2.915, 10.061], [-1.255, 0.721, 10.059], [-3.782, 0.729, 10.058], [-1.256, -0.749, 10.488], [-1.24, 3.648, 10.493], [-5.053, 1.461, 10.49], [-3.762, 3.644, 10.554], [-5.03, -2.925, 10.555], [-3.791, -0.718, 10.555], [-2.518, 1.454, 10.594], [-3.773, -2.183, 12.442], [-1.097, 0.232, 12.48], [-2.172, 3.295, 12.482], [-4.286, 0.832, 12.482], [-0.62, 1.931, 14.918], [-3.049, -0.414, 14.92], [-3.869, 2.86, 14.92], [-1.252, 5.092, 14.94], [-3.778, -2.17, 17.453], [-1.226, 0.022, 17.447], [-4.384, 1.074, 17.448], [-1.913, 3.287, 17.444], [-3.782, 2.94, 19.947], [-1.219, 5.086, 19.948], [-3.127, -0.358, 19.942], [-0.646, 1.812, 19.945]]}, "structure_relaxed_in_r2scan": {"lattice_angstrom": [[-1.259, 6.541, 0.0], [-5.035, -4.361, 0.0], [0.651, 1.786, 35.183]], "species": ["Hf", "Hf", "Hf", "Hf", "Hf", "Hf", "Hf", "Hf", "C", "C", "C", "C", "C", "C", "C", "C", "C", "C", "C", "C", "C", "C", "C", "C", "C", "C", "C", "C", "C", "C", "C", "C", "C", "C", "C", "C", "C", "C", "C", "C", "C", "C", "C", "C", "C", "C", "C", "C", "C", "C", "C", "C", "C", "C", "C", "C", "C", "C", "C", "C", "C", "C", "C", "C", "C", "C", "C", "C", "C", "C", "C", "C", "C", "C", "C", "C", "C", "C", "C", "C", "C", "C", "C", "C", "C", "C", "C", "C", "C", "C", "C", "C", "C", "C", "C", "C", "C", "C", "C", "C", "C", "C", "C", "C", "C", "C", "C", "C", "C", "C", "C", "C", "C", "C", "C", "C", "C", "C", "C", "C", "C", "C", "C", "C", "C", "C", "C", "C", "C", "C", "C", "C", "C", "C", "C", "C", "C", "C", "C", "C", "C", "C", "C", "C", "C", "C", "C", "C", "Hf", "Hf", "Hf", "Hf", "Hf", "Hf", "Hf", "Hf", "Hf", "Hf", "Hf", "Hf", "Hf", "Hf", "Hf", "Hf"], "cartesian_positions_angstrom": [[-2.524, 1.514, -12.818], [-4.947, -0.607, -12.821], [-5.743, 2.666, -12.834], [-3.15, 4.682, -12.831], [-4.537, 1.377, -10.421], [-1.421, -0.199, -10.444], [-1.619, 3.272, -10.427], [-3.768, -2.145, -10.378], [-1.275, 5.092, -8.539], [-5.039, 2.906, -8.486], [-5.065, -1.469, -8.492], [-2.534, -1.442, -8.483], [-1.274, 0.748, -8.441], [-2.556, 2.893, -8.448], [-3.778, 0.71, -8.442], [-5.051, 1.452, -7.996], [-1.275, -0.72, -8.0], [-1.28, 3.634, -8.005], [-3.798, -0.727, -7.997], [-5.054, -2.917, -7.995], [-3.787, 3.633, -7.993], [-2.536, 1.449, -7.976], [-5.05, 1.456, -6.417], [-1.27, 3.645, -6.428], [-1.265, -0.729, -6.426], [-3.784, -0.73, -6.417], [-5.041, -2.9, -6.418], [-3.79, 3.641, -6.417], [-2.526, 1.457, -6.413], [-0.011, 0.006, -5.919], [-3.788, 2.182, -5.914], [-5.044, -0.001, -5.92], [-1.269, 2.19, -5.918], [-2.529, 4.366, -5.917], [-2.523, 0.003, -5.915], [-3.788, -2.178, -5.908], [-3.783, 2.178, -4.364], [-1.266, 6.543, -4.365], [-1.266, 2.189, -4.368], [-3.782, -2.178, -4.363], [-5.044, 0.006, -4.366], [-2.52, 0.003, -4.368], [-2.523, 4.364, -4.367], [-5.042, -1.449, -3.857], [-1.267, 5.092, -3.856], [-3.781, 0.723, -3.856], [-5.04, 2.908, -3.854], [-1.264, 0.735, -3.859], [-2.526, 2.911, -3.856], [-2.523, -1.448, -3.854], [-5.036, -1.454, -2.313], [-1.259, 5.088, -2.313], [-3.777, 0.727, -2.313], [-5.036, 2.907, -2.313], [-1.259, 0.727, -2.313], [-2.518, 2.907, -2.313], [-2.518, -1.454, -2.313], [-3.777, -0.727, -1.799], [-5.036, 1.454, -1.799], [-2.518, 1.454, -1.799], [-3.777, 3.634, -1.799], [-5.036, -2.907, -1.799], [-1.259, 3.634, -1.799], [-1.259, -0.727, -1.799], [-3.777, -0.727, -0.257], [-5.036, 1.454, -0.257], [-2.518, 1.454, -0.257], [-3.777, 3.634, -0.257], [-5.036, -2.907, -0.257], [-1.259, 3.634, -0.257], [-1.259, -0.727, -0.257], [-2.518, 0.0, 0.257], [-3.777, 2.18, 0.257], [-1.259, 2.18, 0.257], [-2.518, 4.361, 0.257], [-3.777, -2.18, 0.257], [-5.036, 0.0, 0.257], [-1.259, 6.541, 0.257], [-2.518, 0.0, 1.799], [-3.777, 2.18, 1.799], [-1.259, 2.18, 1.799], [-2.518, 4.361, 1.799], [-3.777, -2.18, 1.799], [-5.036, 0.0, 1.799], [-1.259, 6.541, 1.799], [-1.259, 0.727, 2.313], [-2.518, 2.907, 2.313], [-5.036, -1.454, 2.313], [-1.259, 5.088, 2.313], [-2.518, -1.454, 2.313], [-3.777, 0.727, 2.313], [-5.036, 2.907, 2.313], [-1.26, 0.727, 3.857], [-2.515, 2.905, 3.856], [-5.035, -1.452, 3.853], [-1.257, 5.087, 3.855], [-2.52, -1.459, 3.856], [-3.775, 0.723, 3.858], [-5.037, 2.905, 3.856], [-2.518, 1.453, 4.376], [-3.776, -0.73, 4.375], [-1.26, -0.73, 4.366], [-5.035, -2.905, 4.367], [-3.775, 3.627, 4.367], [-5.035, 1.452, 4.372], [-1.257, 3.634, 4.368], [-2.515, 1.459, 5.92], [-3.772, -0.723, 5.918], [-1.257, -0.724, 5.912], [-5.035, 1.455, 5.917], [-1.257, 3.629, 5.911], [-3.772, 3.634, 5.91], [-5.032, -2.908, 5.909], [-0.0, 0.004, 6.429], [-5.035, -0.0, 6.421], [-3.776, 2.182, 6.424], [-2.512, 0.005, 6.427], [-2.514, 4.362, 6.42], [-3.773, -2.18, 6.417], [-1.253, 2.178, 6.428], [-5.03, -4.36, 7.979], [-5.032, -0.0, 7.971], [-3.771, -2.172, 7.963], [-2.515, 4.359, 7.969], [-3.781, 2.183, 7.976], [-2.515, 0.001, 7.978], [-1.259, 2.184, 7.979], [-1.258, 5.086, 8.469], [-2.516, -1.453, 8.475], [-5.032, 2.923, 8.475], [-5.03, -1.459, 8.472], [-1.258, 0.733, 8.478], [-2.523, 2.904, 8.48], [-3.771, 0.729, 8.48], [-1.253, 5.093, 10.03], [-2.51, -1.441, 10.05], [-5.029, 2.91, 10.054], [-5.033, -1.448, 10.047], [-2.507, 2.916, 10.059], [-1.256, 0.721, 10.052], [-3.778, 0.734, 10.058], [-1.255, -0.746, 10.496], [-1.228, 3.65, 10.506], [-5.052, 1.474, 10.502], [-3.761, 3.652, 10.547], [-5.033, -2.915, 10.54], [-3.784, -0.72, 10.544], [-2.513, 1.456, 10.589], [-3.798, -2.211, 12.435], [-1.113, 0.204, 12.5], [-2.172, 3.276, 12.484], [-4.289, 0.81, 12.479], [-0.641, 1.869, 14.89], [-3.085, -0.475, 14.895], [-3.879, 2.796, 14.88], [-1.267, 5.037, 14.877], [-3.779, -2.199, 17.413], [-1.234, -0.003, 17.402], [-4.402, 1.065, 17.407], [-1.904, 3.269, 17.401], [-3.773, 2.916, 19.839], [-1.236, 5.073, 19.846], [-3.137, -0.361, 19.832], [-0.646, 1.804, 19.844]]}}], "run_times": ["structure search with the learned potential PET-MAD (164 atoms): 1,066 s on 16 vCPUs (AMD EPYC).", "r²SCAN relaxation in our DFT code (164 atoms): 165 s on 16 vCPUs (AMD EPYC).", "r²SCAN single point in our DFT code (164 atoms): 673 s on 16 vCPUs (AMD EPYC)."]}